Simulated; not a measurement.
{"formula": "Hg2IrF8", "space_group": "C2/m", "property": "Bader charges", "method": {"name": "r²SCAN, with Bader's analysis of the density", "program": "our DFT code", "known_error": "In our tests on over 100 crystals, our DFT code's and VASP's mean charges of an element differed by 0.01 e in the median, and by about 0.3 e at most, in perchlorates, where our DFT code's match a calculation with all the electrons."}, "notes": ["Sites are numbered by element in the order of the structure's list, and are given only where an element's atoms differ by 0.05 e or more.", "A Bader charge is not an oxidation state: in a salt it's usually smaller, and in an alloy it also counts how the atoms share the space.", "Our own script averages the atoms' charges, and gives any maximum of the density on a bond between two like atoms of a non-metal or metalloid to those atoms.", "The values leave out spin–orbit coupling.", "The remaining notes are on the crystal's structure and ground state.", "The magnetic orders were compared without spin–orbit coupling, which is strong on Ir, and can change which is lowest.", "r²SCAN can choose the wrong magnetic order, or give one to a crystal that really has none."], "caution": "The crystal's structure or ground state is in some doubt; see the notes after the results.", "structure": {"cell": {"a": 9.57, "b": 7.445, "c": 4.633, "beta": 109.65}, "sites": [["Hg", "4i", 0.3431, 0, 0.6385], ["Ir", "2a", 0, 0, 0], ["F", "4i", 0.121, 0, 0.7455], ["F", "4i", 0.41, 0, 0.1897], ["F", "8j", 0.1398, 0.1737, 0.2583]], "relaxed_in": "r²SCAN", "starting_structure": "a calculated one from the Alexandria database"}, "values": {"mean_charges_e": {"Hg": 1.4, "Ir": 2.19, "F": -0.63}, "charges_of_unlike_sites_e": {"F1": -0.6, "F2": -0.67, "F3": -0.62}, "mean_basin_volumes_Å3": {"Hg": 17.2, "Ir": 12.3, "F": 13.6}}, "ground_state": {"method": "r²SCAN", "program": "our DFT code", "energy_above_hull_meV_per_atom": 2, "magnetic_order": "ferromagnetic", "kind_of_order_is_decided_in_this_method": false}, "notes_on_the_results": {"notes": ["The remaining notes are on the crystal's structure and ground state.", "The magnetic order is undecided, since the lowest states are too close to rank with confidence.", "Without a U, the gap in r²SCAN of a compound with moments on an open d shell can be several times too narrow."]}, "run_times": {"this_property": ["Our DFT code, r²SCAN single point with Bader charges (11 atoms, 256 k-points, spin-polarised): 14 s on 16 vCPUs (Intel Xeon)."]}}